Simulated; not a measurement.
{"formula": "KLiCeS3", "space_group": "P2_1/m", "property": "electric field gradients and quadrupole couplings", "method": {"name": "r²SCAN+rVV10", "program": "dft", "known_error": "In our tests on 74 crystals, 83 quadrupole couplings of various elements lay typically 10% from the measured ones, and within 25% four times in five, though small ones can be far off."}, "notes": ["The gradients are for atoms at rest. Vzz is the tensor's principal value of largest size. A coupling is the size of eQVzz/h, for the isotope's tabulated quadrupole moment Q (Stone, IAEA, INDC(NDS)-0833, 2021). A site's number counts its element's sites in the structure's order.", "Spin–orbit coupling is left out, which can move the gradients at and beside Ce. In our tests it moved some heavy elements' by next to nothing, and Bi's in Bi₂Se₃ by over half.", "The remaining notes are on the crystal's structure and ground state.", "r²SCAN leaves the 4f electron of trivalent Ce at the Fermi level, which can make an insulator a metal. A partly filled 4f shell has several states in r²SCAN, and a calculation can end in one that is up to 0.1 eV per atom above the lowest.", "The gap in r²SCAN+rVV10 is typically 20 to 30% too narrow, by our tests."], "caution": "Some of these results are doubtful; see the notes after them.", "structure": {"cell": {"a": 8.592, "b": 4.12, "c": 8.917, "beta": 104.28}, "sites": [["K", "2e", 0.2003, 0.25, 0.2479], ["Li", "2e", 0.08, 0.25, 0.591], ["Ce", "2e", 0.6788, 0.25, 0.1609], ["S", "2e", 0.1246, 0.25, 0.868], ["S", "2e", 0.5398, 0.25, 0.8433], ["S", "2e", 0.7985, 0.25, 0.4626]], "relaxed_in": "r²SCAN+rVV10", "starting_structure": "a calculated one from the Alexandria database"}, "values": {"sites": {"K": {"Vzz_1e21_V_per_m2": -0.75, "asymmetry": 0.33, "isotope": "39K", "quadrupole_coupling_size_MHz": 1.09, "highest_NQR_line_MHz": 0.553}, "Li": {"Vzz_1e21_V_per_m2": 0.044, "asymmetry": 0.88, "Vzz_axis": "at 21° to its shortest bond (to S)", "isotope": "7Li", "quadrupole_coupling_size_MHz": 0.043, "highest_NQR_line_MHz": 0.024}, "Ce": {"Vzz_1e21_V_per_m2": 9.57, "asymmetry": 0.13}, "S1": {"Vzz_1e21_V_per_m2": 0.33, "asymmetry": 0.2, "isotope": "33S", "quadrupole_coupling_size_MHz": 0.552, "highest_NQR_line_MHz": 0.278}, "S2": {"Vzz_1e21_V_per_m2": 0.34, "asymmetry": 0.25, "isotope": "33S", "quadrupole_coupling_size_MHz": 0.565, "highest_NQR_line_MHz": 0.285}, "S3": {"Vzz_1e21_V_per_m2": 0.62, "asymmetry": 0.78, "isotope": "33S", "quadrupole_coupling_size_MHz": 1.05, "highest_NQR_line_MHz": 0.574}}}, "ground_state": {"method": "r²SCAN+rVV10", "program": "dft", "energy_above_hull_meV_per_atom": 40, "magnetic_order": "none"}, "notes_on_the_results": {"notes": ["Where the asymmetry is near 1, Vzz's sign and axis say little.", "The remaining notes are on the crystal's structure and ground state.", "Its Ce comes out tetravalent, with no moment, which is doubtful in a compound without N, O, F or Cl: in our tests Ce was trivalent in all 30 such compounds that had a gap and a measured structure, though most of their formulas ask for that. So the real crystal, if it exists, may have moments on Ce, and then a narrower gap or none, whatever the method's usual error."]}, "run_times": {"this_property": ["r²SCAN+rVV10 single point with electric field gradients (12 atoms, 144 k-points): 30 s on 16 vCPUs (Intel Xeon)."]}}